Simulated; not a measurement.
{"formula": "LaTiSi", "space_group": "P4/nmm", "property": "electric field gradients and quadrupole couplings", "method": {"name": "r²SCAN", "program": "dft", "known_error": "In our tests on 74 crystals, none a known magnet or with a U, 83 quadrupole couplings lay typically 10% from the measured ones, but small ones can be far off, and in four salts with nearly degenerate d orbitals Fe's Mössbauer splittings were mostly 1.6 to 3 times too large."}, "notes": ["The gradients are for atoms at rest. Vzz is the tensor's principal value of largest size. A coupling is the size of eQVzz/h, for the isotope's tabulated quadrupole moment Q (Stone, IAEA, INDC(NDS)-0833, 2021).", "The remaining notes are on the crystal's structure and ground state.", "r²SCAN can give a metal moments that are too large, or that the real one lacks, and can choose the wrong order."], "caution": "Some of these results are doubtful; see the notes after them.", "values": {"sites": {"La": {"Vzz_1e21_V_per_m2": 2.87, "asymmetry": 0.36, "Vzz_axis": "at right angles to c", "isotope": "139La", "quadrupole_coupling_size_MHz": 14.3, "highest_NQR_line_MHz": 3.03}, "Ti": {"Vzz_1e21_V_per_m2": -0.46, "asymmetry": 0.94, "isotope": "49Ti", "quadrupole_coupling_size_MHz": 2.76, "highest_NQR_line_MHz": 0.536}, "Si": {"Vzz_1e21_V_per_m2": 1.18, "asymmetry": 0.13}}}, "structure": {"origin_choice": 2, "cell": {"a": 4.126, "c": 8.242}, "sites": [["La", "2c", 0.25, 0.25, 0.3477], ["Ti", "2a", 0.75, 0.25, 0], ["Si", "2c", 0.25, 0.25, 0.7932]], "relaxed_in": "r²SCAN", "starting_structure": "a calculated one from the Alexandria database"}, "ground_state": {"method": "r²SCAN", "program": "dft", "energy_above_hull_meV_per_atom": 23, "magnetic_order": "antiferromagnetic"}, "notes_on_the_results": {"notes": ["At Ti and Si, a coarser mesh of k-points may change the gradient by up to a quarter, or by 0.04 × 10²¹ V/m² where it is small.", "The gradients are those of the magnetic state, whose order, uneven filling of the orbitals or slight distortion can give a site a gradient or an asymmetry that the structure's symmetry forbids. Where it makes a site's atoms differ, the largest is given. Vzz runs from +1.50 to +2.87 at La and from +0.99 to +1.18 at Si. An NQR line leaves out the hyperfine field of that order, which would split it.", "Where the asymmetry is near 1, Vzz's sign and axis say little.", "The remaining notes are on the crystal's structure and ground state.", "In its magnetic order, a distortion shifts atoms by up to 0.03 Å, which is averaged out in the structure that is given."]}, "run_times": {"this_property": ["r²SCAN single point with electric field gradients, 2 runs (24 atoms, spin-polarised): 63 s (144 k-points) and 1.8 min (320 k-points) on 16 vCPUs (AMD EPYC)."]}}